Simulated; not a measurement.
{"formula": "SrCaS6", "space_group": "C2", "property": "refractive index and optical absorption", "method": {"name": "r²SCAN by independent particles, moved to HSE06's gap, without excitons, local fields, phonons or spin–orbit coupling", "program": "dft", "known_error": "In our tests on 54 crystals with direct gaps over 1.2 eV, it missed the refractive index measured below the gap by 3% on average, while Abbe numbers were about a quarter too high, and absorption near the edge was often only half the measured."}, "notes": ["The onsets share the error of HSE06's gap. In our tests on 150 semiconductors to which it gave 1 to 4 eV, HSE06 missed the measured gap by 0.3 eV on average, and was up to about 1 eV too narrow in ionic ones.", "Coordinates of k are in the reciprocal axes of the conventional cell.", "The remaining notes are on the crystal's structure and ground state.", "The gap in r²SCAN is typically 20 to 30% too narrow, by our tests."], "caution": "Some of these results are doubtful; see the notes after them.", "values": {"refractive_index_at_long_wavelengths": 2.27, "electronic_permittivity": 5.15, "refractive_index_at_589_nm": 2.43, "refractive_index_at_589_nm_by_polarisation": {"along b": 2.4, "at 24° from c": 2.4, "at 23° from a": 2.49}, "birefringence_at_long_wavelengths": 0.091, "birefringence_at_589_nm": 0.087, "abbe_number": null, "onset_of_direct_absorption_at_1_per_μm_eV": 2.4, "onset_above_band_gap_eV": 0.36, "onset_of_direct_absorption_at_10_per_μm_eV": 3.24, "direct_absorption_at_589_nm_per_μm": 0.42, "efficiency_of_an_ideal_solar_cell_0.5_μm_thick_by_direct_absorption_percent": 14.7}, "structure": {"cell": {"a": 7.881, "b": 7.075, "c": 6.838, "beta": 90.7}, "sites": [["Sr", "2a", 0, 0, 0], ["Ca", "2b", 0, 0.495, 0.5], ["S", "2a", 0, 0.456, 0], ["S", "2b", 0, 0.9697, 0.5], ["S", "4c", 0.1583, 0.6331, 0.8441], ["S", "4c", 0.1751, 0.1493, 0.6342]], "relaxed_in": "r²SCAN", "starting_structure": "a calculated one from the Open Quantum Materials Database"}, "ground_state": {"method": "r²SCAN", "program": "dft", "energy_above_hull_meV_per_atom": 66, "magnetic_order": "none"}, "notes_on_the_results": {"notes": ["Every transition is moved up by 0.75 eV, which makes the least direct gap 2.04 eV, as in HSE06. That is also its band gap.", "The transition across r²SCAN's least direct gap, at the zone-boundary point k = (1, 0, 0), is weak: its Kane energy 2|p|²/m is 0.20 eV, as a mean over polarisations. The first transition at that point whose mean Kane energy is 1 eV or more lies 2.52 eV higher.", "Direct absorption that is under 1 per μm, but can still matter in a thick piece, begins at the least direct gap of 2.04 eV.", "Some polarisation reaches 1 per μm at 2.08 eV, and at 2.57 eV all of them do, a spread of 0.48 eV. The first polarisation lies at 9° from c and the last nearly perpendicular to the bc plane, 90° apart.", "Up to 9 eV, the mean ε₂, smoothed by 0.1 eV, has peaks of 2.5 at 3.6 eV, 5.7 at 5.7 eV and 7.8 at 8.1 eV.", "Light of 589 nm lies above the direct gap, so the index there is the real part of a complex one, which we haven't tested and which can change fast with the wavelength. The mean index rises by 0.1244 from 656 to 486 nm, for an Abbe number of 11.5, which doesn't count, since the crystal absorbs at or near those wavelengths.", "Sunlight (AM1.5G) offers 13.8 mA/cm² above the band gap of 2.04 eV, of which a film 500 nm thick on a mirror, with no reflection at its front, absorbs 9.2. With only the radiative loss of a perfect absorber with that gap, a film's efficiency would be 14.7%."]}, "run_times": {"this_property": ["HSE06 single point with band energies (8 atoms, 75 k-points, bands at 4 k-points): 19 s on 16 vCPUs (AMD EPYC).", "r²SCAN single point with independent-particle optics (8 atoms, 96 k-points, 48-point k-mesh for the optics, 74 bands, k·p interpolation between the k-points): 39 s on 4 vCPUs (AMD EPYC).", "r²SCAN single point with independent-particle optics (8 atoms, 96 k-points, 1 k-point for the optics, 23 empty bands): 19 s on 4 vCPUs (AMD EPYC).", "Together these used 8.9 vCPU-minutes."]}}